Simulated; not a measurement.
{"formula": "NbW2Mo", "space_group": "F-43m", "property": "orbital make-up of the electronic states", "method": {"name": "r²SCAN, with Löwdin's projections of the states", "program": "our DFT code", "known_error": "In our tests on 61 crystals, our DFT code and VASP agreed within 0.05 eV on a centre and 1 point on a share nine times in ten, but another choice of orbitals often changes a share by 10 to 60% of itself, and typically moves a centre by 0.1 eV, or by 0.3 for an early metal's d and 0.7 for a metal's p."}, "notes": ["Our DFT code projects the states on free atoms' orbitals, made orthogonal by Löwdin's method, and our own script averages over energy, so counts and shares are approximate.", "A shell's centre is the mean energy of the middle 80% of its filled states, over all its element's atoms, and its marks are the means around their 10% and 90% points. Its count includes its share of the bonds, so a formally empty shell has one too.", "Energies are from the Fermi level, and states are counted down to −17 eV. A shell may have gaps between its marks, so its centre is a mean and needn't be a level. Weight in a distant band can pull a mark far out, and the centre too.", "Densities of states are of both spins, and are converged to about 5%, except beside narrow peaks and in dips. Those at the Fermi level are averaged over about 0.1 eV, so beside a steep edge they take in its tail.", "The rest of the states lies in shells that aren't named, such as most elements' outer s, or in no orbital, as between the atoms. Most metals' empty p shells aren't projected on, so their neighbours' counts and shares take in part of that weight.", "These states are calculated without spin–orbit coupling, which would split W 5d."], "structure": {"cell": {"a": 6.382}, "sites": [["Nb", "4a", 0, 0, 0], ["W", "4b", 0.5, 0.5, 0.5], ["W", "4c", 0.25, 0.25, 0.25], ["Mo", "4d", 0.75, 0.75, 0.75]], "relaxed_in": "r²SCAN", "starting_structure": "a calculated one from the Open Quantum Materials Database"}, "values": {"filled_shells": {"Nb 4d": {"electrons_per_atom": 4.2, "centre_eV": -2.5, "lower_mark_eV": -4.7, "upper_mark_eV": -0.8}, "W 5d": {"electrons_per_atom": 4.9, "centre_eV": -2.59, "lower_mark_eV": -4.4, "upper_mark_eV": -0.9}, "Mo 4d": {"electrons_per_atom": 5.2, "centre_eV": -2.51, "lower_mark_eV": -4.6, "upper_mark_eV": -0.9}}, "states_at_the_fermi_level_per_eV_per_atom": 0.45, "mean_states_per_eV_per_atom_in_ranges_from_the_fermi_level": {"−1.5 to 0 eV": 0.98, "−0.3 to 0 eV": 0.46, "0 to 0.3 eV": 0.37, "0 to 1.5 eV": 0.53}, "shares_at_the_fermi_level_percent": {"W 5d": 40, "Mo 4d": 25, "Nb 4d": 14, "the rest": 20}, "states_at_the_fermi_level_per_eV_per_atom_of_its_element": {"Nb 4d": 0.26, "W 5d": 0.36, "Mo 4d": 0.46}}, "ground_state": {"method": "r²SCAN", "program": "our DFT code", "energy_above_hull_meV_per_atom": 2, "magnetic_order": "none"}, "notes_on_the_results": {"notes": ["Within 1.5 eV of the Fermi level the density of states, per eV and atom and averaged over about 0.1 eV, is highest (1.68) at −1.35 eV. Within 1.5 eV of the Fermi level it is lowest (0.29) at +0.30 eV."]}, "run_times": {"this_property": ["Our DFT code, r²SCAN single point with density of states (4 atoms, 10×10×10 k-mesh, 18×18×18 k-mesh for the density of states): 19 s on 4 vCPUs (AMD EPYC)."]}}